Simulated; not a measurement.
{"formula": "La2NiAs", "space_group": "Cmcm", "property": "Bader charges", "method": {"name": "r²SCAN+rVV10, with Bader's analysis of the density", "program": "our DFT code", "known_error": "In our tests on over 100 crystals, our DFT code's and VASP's mean charges of an element differed by 0.01 e in the median, and by about 0.3 e at most, in perchlorates, where our DFT code's match a calculation with all the electrons."}, "notes": ["Sites are numbered by element in the order of the structure's list, and are given only where an element's atoms differ by 0.05 e or more.", "A Bader charge is not an oxidation state: in a salt it's usually smaller, and in an alloy it also counts how the atoms share the space.", "Our own script averages the atoms' charges, and gives any maximum of the density on a bond between two like atoms of a non-metal or metalloid to those atoms.", "Electrons between the atoms, as in an electride, count as an atom's unless the density has a maximum there."], "structure": {"cell": {"a": 4.196, "b": 24.054, "c": 4.313}, "sites": [["La", "4c", 0, 0.0618, 0.25], ["La", "4c", 0, 0.3126, 0.25], ["Ni", "4c", 0, 0.4781, 0.25], ["As", "4c", 0, 0.1862, 0.25]], "relaxed_in": "r²SCAN+rVV10", "starting_structure": "a calculated one from the Alexandria database"}, "values": {"mean_charges_e": {"La": 1.42, "Ni": -1.1, "As": -1.75}, "charges_of_unlike_sites_e": {"La1": 1.3, "La2": 1.55}, "mean_basin_volumes_Å3": {"La": 25.1, "Ni": 24.4, "As": 34.4}}, "ground_state": {"method": "r²SCAN+rVV10", "program": "our DFT code", "energy_above_hull_meV_per_atom": 79, "magnetic_order": "none"}, "run_times": {"this_property": ["Our DFT code, r²SCAN+rVV10 single point with Bader charges (8 atoms, 480 k-points): 18 s on 16 vCPUs (AMD EPYC)."]}}